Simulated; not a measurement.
{"formula": "ScSi2", "space_group": "Cmcm", "property": "electric field gradients and quadrupole couplings", "method": {"name": "r²SCAN", "program": "dft", "known_error": "In our tests on 74 crystals, 83 quadrupole couplings of various elements lay typically 10% from the measured ones, and within 25% four times in five, though small ones can be far off."}, "notes": ["The gradients are for atoms at rest. Vzz is the tensor's principal value of largest size. A coupling is the size of eQVzz/h, for the isotope's tabulated quadrupole moment Q (Stone, IAEA, INDC(NDS)-0833, 2021). A site's number counts its element's sites in the structure's order."], "caution": "Some of these results are doubtful; see the notes after them.", "values": {"sites": {"Sc": {"Vzz_1e21_V_per_m2": -0.49, "asymmetry": 0.07, "Vzz_axis": "along c", "isotope": "45Sc", "quadrupole_coupling_size_MHz": 2.58, "highest_NQR_line_MHz": 0.553}, "Si1": {"Vzz_1e21_V_per_m2": 3.32, "asymmetry": 0.68}, "Si2": {"Vzz_1e21_V_per_m2": -3.77, "asymmetry": 0.08}}}, "structure": {"cell": {"a": 3.742, "b": 14.718, "c": 3.668}, "sites": [["Sc", "4c", 0, 0.1031, 0.25], ["Si", "4c", 0, 0.4495, 0.25], ["Si", "4c", 0, 0.7492, 0.25]], "relaxed_in": "r²SCAN", "starting_structure": "a calculated one from the Open Quantum Materials Database"}, "ground_state": {"method": "r²SCAN", "program": "dft", "energy_above_hull_meV_per_atom": 73, "magnetic_order": "none"}, "notes_on_the_results": {"notes": ["At Si1 and Si2, a coarser mesh of k-points may change the gradient by up to a quarter, or by 0.04 × 10²¹ V/m² where it is small."]}, "run_times": {"this_property": ["r²SCAN single point with electric field gradients (6 atoms, 3,840 k-points): 12 s on 16 vCPUs (AMD EPYC).", "r²SCAN single point with electric field gradients (6 atoms, 1,728 k-points): 20 s on 4 vCPUs (AMD EPYC).", "Together these used 4.5 vCPU-minutes."]}}